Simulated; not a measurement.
{"formula": "BaSi7N10", "space_group": "Pc", "property": "point defect", "of": {"defect": "interstitial Si"}, "method": {"name": "r²SCAN supercell at one k-point, searched from several starting structures in PBEsol, corrected for its size, and set against HSE06's band edges", "program": "VASP 6.6.1, with our DFT code for the band edges and the permittivity, and pydefect 0.10.1 for the correction", "known_error": "This sort of defect wasn't checked systematically, but donors' levels deeper than 0.1 eV were 0.4 eV from measured ones on average, and anion vacancies' 0.6 eV; formation energies were 0.5 eV off for Schottky and Frenkel pairs, nearly all in halides, and a like calculation of neutral oxygen vacancies was 0.8 eV off."}, "notes": ["Charges from +4 to −4 were calculated, in a supercell of 72 atoms whose images lie 9.6 Å apart. There, at one mean-value k-point, away from Γ, VASP relaxed 30 defect structures with PBEsol, and then, with r²SCAN, the best at each charge that the defect held. A relaxation stops, often at its first step in the second functional, once it is predicted to gain under 4 meV more in the first or 8 meV in the second, and that gain is counted. One that runs out of steps may have up to 50 meV left. The size correction (after Kumagai and Oba) uses a static permittivity of 10.6 to 13.8 by axis.", "The remaining notes are on the crystal's structure and ground state.", "The gap in r²SCAN is typically 20 to 30% too narrow, by our tests."], "caution": "Some of these results are doubtful; see the notes after them.", "values": {"host_band_gap_eV": 5.27, "stable_charges": [2, 1, 0, -2, -4], "further_charges_may_be_stable": true, "transition_levels": [{"charges": "+2/+1", "above_valence_band_eV": 2.67, "below_conduction_band_eV": 2.6}, {"charges": "+1/0", "above_valence_band_eV": 3.45, "below_conduction_band_eV": 1.83}, {"charges": "0/-2", "above_valence_band_eV": 4.1, "below_conduction_band_eV": 1.18}, {"charges": "-2/-4", "above_valence_band_eV": 4.32, "below_conduction_band_eV": 0.95}], "formation_energy_with_fermi_level_at_valence_band_top_eV": {"+2": -0.35, "+1": 2.32, "0": 5.77, "-1": 10.24, "-2": 13.96, "-3": 19.27, "-4": 22.61}, "formation_energy_with_fermi_level_in_mid_gap_eV": 4.92, "growth_for_these_energies": {"favours_the_defect": "most", "chemical_potentials_from_elements_at_0_K_eV": {"Si": -0.2}, "in_equilibrium_with": ["solid Si₃N₄ from the Materials Project", "solid BaSi₆N₈ from the Materials Project"]}, "opposite_growth": {"chemical_potentials_from_elements_at_0_K_eV": {"Si": -1.71}, "in_equilibrium_with": ["N₂ gas at 1000 K and 1 bar", "solid Ba₂Si₅N₈ from the Materials Project"], "adds_to_formation_energy_eV": 1.51}, "unpaired_electrons": {"+2": 0, "+1": 1, "0": 0, "-2": 0, "-4": 0}, "capture_of_a_carrier": {"charge_before": 1, "captures": "hole", "zero_phonon_line_eV": 2.67, "relaxation_energy_eV": 1.05, "mean_phonon_energy_meV": null, "huang_rhys_factor": null, "classical_barrier_to_nonradiative_capture_eV": null, "emission_peak_if_radiative_eV": 1.62, "emission_width_at_300_K_eV": 0.65}}, "structure": {"cell": {"a": 6.873, "b": 6.718, "c": 9.626, "beta": 106.22}, "sites": [["Ba", "2a", 0.0003, 0.0947, 0.0009], ["Si", "2a", 0.1103, 0.3759, 0.3648], ["Si", "2a", 0.2932, 0.3655, 0.6798], ["Si", "2a", 0.4202, 0.0269, 0.3442], ["Si", "2a", 0.476, 0.3713, 0.9851], ["Si", "2a", 0.603, 0.0276, 0.6563], ["Si", "2a", 0.6635, 0.3814, 0.2888], ["Si", "2a", 0.8508, 0.3939, 0.5996], ["N", "2a", 0.0718, 0.3885, 0.5407], ["N", "2a", 0.2154, 0.159, 0.3417], ["N", "2a", 0.2559, 0.4156, 0.8487], ["N", "2a", 0.3913, 0.1324, 0.6963], ["N", "2a", 0.4616, 0.4629, 0.1487], ["N", "2a", 0.5137, 0.1171, 0.0003], ["N", "2a", 0.6379, 0.1307, 0.307], ["N", "2a", 0.6744, 0.4996, 0.9486], ["N", "2a", 0.8009, 0.1678, 0.6546], ["N", "2a", 0.881, 0.4223, 0.2352]], "relaxed_in": "r²SCAN", "starting_structure": "a calculated one from the Materials Project"}, "ground_state": {"method": "r²SCAN", "program": "our DFT code", "energy_above_hull_meV_per_atom": 0, "magnetic_order": "none"}, "notes_on_the_results": {"notes": ["Aligned by the mean electrostatic potential, HSE06's valence-band top lies 0.64 eV below r²SCAN's, and its conduction-band bottom 0.17 eV above r²SCAN's, whose gap is 4.46 eV with the supercell's settings. Unless it is said below, a deep level stays put while those edges move, so its depth changes by that edge's shift.", "The level (0/−2) takes more than one electron at once (negative U), and there the charge −1 lies 0.38 eV higher. The level (−2/−4) takes more than one electron at once (negative U), and there the charge −3 lies 0.99 eV higher.", "At a charge of +2, it has 3 N at 1.82 to 1.95 Å, and one Ba atom has moved 1.0 Å away from it. At a charge of +1, with one unpaired electron and 55% of the atoms' spin on one Si, it has 2 N at 1.86 to 1.93 Å, and one Ba atom has moved 0.8 Å away from it. At a charge of +4, it has 3 N at 1.71 to 1.85 Å. At a charge of 0, it has 2 N at 1.89 to 2.06 Å, and one Ba atom has moved 0.8 Å away from it. At a charge of −2, it has 1 N at 1.70 Å, and one N atom has moved 2.1 Å off its site.", "From its element at 0 K, whatever else that would form, it costs 0.20 eV less.", "At a charge of +1 the defect can capture a hole from the valence-band top, which frees 2.67 eV. The atoms then rearrange, by 21.7 amu^½ Å in mass-weighted distance, and give 1.05 eV to phonons, so the emission peaks at 1.62 eV. Of that relaxation, 0.32 eV is the correction for the cell's size, mostly for the ions' polarisation beyond it. The motion and its forces are only those within the cell. An atom moves by 1.5 Å or more, so that distance is too long if a like site lies nearer. By the forces that set off that motion, the phonons' mean energy is 60 meV, and so the Huang–Rhys factor is 17. That makes the band 0.59 eV wide at half its height in the cold, and 0.65 eV at 300 K. The two states' parabolas cross 0.62 eV up, which is the classical barrier to capture without light. Any error in HSE06's gap passes into these energies. One pair of parabolas doesn't describe so long a move, so the phonons' energy, the Huang–Rhys factor and the barrier can't be trusted. The hole is taken from its band's edge, though by this method it first traps itself in this crystal, by 0.48 eV, which would lower the zero-phonon line by as much. In our tests in GaN, this method's emission peaks were 0.15 to 0.9 eV too low.", "At a charge of +4, but for the move of the valence-band top to HSE06's, holes are bound hardly more deeply than in the perfect crystal, if at all, and may lie on the host. So that charge isn't counted. Whether a charge more positive than +2 is stable isn't known, since that turns on an energy that this method can't give.", "These numbers aren't settled, and are only for information. With the Fermi level at the valence-band top, the formation energy came out at −2.16 eV at a charge of +4 and −1.03 eV at +3. Counted from the valence-band top, the runs put the level (+4/+2) at 0.90 eV.", "N₂ is taken as no richer than at 1000 K and 1 bar, and all else is at 0 K. With the Fermi level less than 0.18 eV above the valence-band top its energy is below zero, so it would form until it had pushed the Fermi level back.", "Its structure at a charge of −4 isn't described here, and may differ by bonds that are broken or made. Each charge's spin was chosen at a k-point that splits degenerate levels, and in PBEsol unless another came close there, so a higher one may be the true one. Only its likeliest places were calculated, so a lower one may have been missed. Only the nearest neighbours are listed, so longer bonds may be left out. HSE06 often makes so wide a gap too narrow, by a few tenths of an eV or, in the widest, by over 2 eV, so levels may lie further from one edge or both than is given, and one just inside the true gap may be missed. The edges' error also passes into the formation energies of charged states, and of those with a shallow or localised carrier."]}, "run_times": {"this_property": ["Our DFT code, r²SCAN single point (36 atoms, 24 k-points): 26 s on 4 vCPUs (AMD EPYC).", "Our DFT code, HSE06 single point with band energies (36 atoms, 12 k-points, bands at 1 k-point): 98 s on 16 vCPUs (AMD EPYC).", "Our DFT code, r²SCAN single point with band energies (36 atoms, 48 k-points, bands at 4 k-points): 15 s on 16 vCPUs (AMD EPYC).", "Our DFT code, r²SCAN DFPT Γ-point phonons, permittivity and Born charges with their ground state (36 atoms, 24 k-points, further k-points of its own for the field's response): 1.8 min on 16 vCPUs (AMD EPYC).", "pydefect, finite-size charge corrections, 35 runs: 2 to 3 s each on 4 vCPUs (AMD EPYC), summing to 93 s.", "Its runs, timed or not, include those on the perfect crystal, and any on an element, but not those behind its hull of competing phases."]}}